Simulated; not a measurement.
{"series": "The ions of MoClₙ(OMe), in the gas", "what_changes": "the number of Cl ligands, n", "about": "These values are gathered from the members' own records, and the series may have further members that aren't given here. A pair of members is compared in the methods that have both. The methods disagree on it if two put it in opposite orders, each by more than any stated margin, and it's otherwise too close to tell if one is within that margin. Signs are counted likewise. A percentage is null where the mean size is within the margin. Agreement between methods doesn't show that they're right.", "quantities": [{"quantity": "the vertical ionisation energy, in eV", "methods_and_checks": ["Single points in PySCF, in a triple-zeta basis with diffuse functions (quadruple zeta for CCSD(T)), on ωB97X-D3(BJ) structures, with a shared spin–orbit shift and, unless the value is vertical, zero-point energy. A member may never have been made. The check that follows covers only the members that are marked as within it. On 24 measured vertical ionisation energies of transition metals' compounds (d⁰ and d¹⁰ halides and oxides, metallocenes and two carbonyls), ωB97M-V is off by a mean of 0.22 eV (2.3%), which passes the limit of 5% that was set beforehand, as do its trends."], "members": [{"member": "Mo(OMe)", "note": "In r²SCAN-D4, Mo(OMe)⁺ at the neutral's structure slid away from the electronic state that it started in.", "ωB97M-V": 7.23, "PBE0-D3(BJ)": 7.37, "r²SCAN-D4": 7.36, "B2GP-PLYP-D3(BJ)": 7.26, "CCSD(T)": 7.38}, {"member": "MoCl(OMe)", "ωB97M-V": 7.91, "PBE0-D3(BJ)": 7.9, "r²SCAN-D4": 7.81, "B2GP-PLYP-D3(BJ)": 7.82, "CCSD(T)": 7.91}, {"member": "MoCl2(OMe)", "ωB97M-V": 8.76, "PBE0-D3(BJ)": 8.66, "r²SCAN-D4": 8.41, "B2GP-PLYP-D3(BJ)": 8.53, "CCSD(T)": 8.64}, {"member": "MoCl3(OMe)", "ωB97M-V": 8.59, "PBE0-D3(BJ)": 8.38, "r²SCAN-D4": 8.07, "B2GP-PLYP-D3(BJ)": 8.11, "CCSD(T)": 8.31}, {"member": "MoCl4(OMe)", "note": "ωB97M-V is 0.38 eV from CCSD(T) for this value, so the main value is unsure. CCSD(T) is unsure, since its triples move it by 0.67 eV for this value.", "ωB97M-V": 9.19, "PBE0-D3(BJ)": 8.86, "r²SCAN-D4": 8.46, "B2GP-PLYP-D3(BJ)": 8.49, "CCSD(T)": 8.81}], "agreement": {"margin": 0.05, "all methods": {"on_each_member's_sign": {"agree": 5, "disagree": 0}, "on_each_pair's_order": {"agree": 9, "disagree": 0, "too_close_to_tell": 1}}, "PBE0-D3(BJ) against ωB97M-V": {"on_each_member's_sign": {"agree": 5, "disagree": 0}, "on_each_pair's_order": {"agree": 10, "disagree": 0}, "mean_difference": -0.102, "mean_absolute_difference_as_percent_of_the_mean_size": 1.9, "mean_absolute_difference_in_changes_between_members_as_percent_of_their_mean_size": 23.9}, "r²SCAN-D4 against ωB97M-V": {"on_each_member's_sign": {"agree": 5, "disagree": 0}, "on_each_pair's_order": {"agree": 9, "disagree": 0, "too_close_to_tell": 1}, "mean_difference": -0.314, "mean_absolute_difference_as_percent_of_the_mean_size": 4.4, "mean_absolute_difference_in_changes_between_members_as_percent_of_their_mean_size": 44.9}, "B2GP-PLYP-D3(BJ) against ωB97M-V": {"on_each_member's_sign": {"agree": 5, "disagree": 0}, "on_each_pair's_order": {"agree": 9, "disagree": 0, "too_close_to_tell": 1}, "mean_difference": -0.294, "mean_absolute_difference_as_percent_of_the_mean_size": 3.7, "mean_absolute_difference_in_changes_between_members_as_percent_of_their_mean_size": 38.8}, "CCSD(T) against ωB97M-V": {"on_each_member's_sign": {"agree": 5, "disagree": 0}, "on_each_pair's_order": {"agree": 10, "disagree": 0}, "mean_difference": -0.126, "mean_absolute_difference_as_percent_of_the_mean_size": 2.2, "mean_absolute_difference_in_changes_between_members_as_percent_of_their_mean_size": 28.1}}}, {"quantity": "the adiabatic ionisation energy, in eV", "methods_and_checks": ["Single points in PySCF, in a triple-zeta basis with diffuse functions (quadruple zeta for CCSD(T)), on ωB97X-D3(BJ) structures, with a shared spin–orbit shift and, unless the value is vertical, zero-point energy. A member may never have been made. Each ion has the lowest form that any start reached. Other isomers weren't searched for, and may lie lower. The check that follows covers only the members that are marked as within it. On 23 measured adiabatic ionisation energies of transition metals' compounds (small oxides, carbonyls, Cp compounds and three monofluorides), ωB97M-V is off by a mean of 0.22 eV (2.9%), which passes the limit of 5% that was set beforehand, as do its trends."], "members": [{"member": "Mo(OMe)", "ωB97M-V": 7.11, "PBE0-D3(BJ)": 7.17, "r²SCAN-D4": 7.18, "B2GP-PLYP-D3(BJ)": 7.03, "CCSD(T)": 7.1}, {"member": "MoCl(OMe)", "ωB97M-V": 7.45, "PBE0-D3(BJ)": 7.41, "r²SCAN-D4": 7.31, "B2GP-PLYP-D3(BJ)": 7.28, "CCSD(T)": 7.35}, {"member": "MoCl2(OMe)", "ωB97M-V": 8.07, "PBE0-D3(BJ)": 7.98, "r²SCAN-D4": 7.81, "B2GP-PLYP-D3(BJ)": 7.83, "CCSD(T)": 7.96}, {"member": "MoCl3(OMe)", "ωB97M-V": 8.21, "PBE0-D3(BJ)": 8.04, "r²SCAN-D4": 7.84, "B2GP-PLYP-D3(BJ)": 7.84, "CCSD(T)": 8.02}, {"member": "MoCl4(OMe)", "ωB97M-V": 8.83, "PBE0-D3(BJ)": 8.53, "r²SCAN-D4": 8.23, "B2GP-PLYP-D3(BJ)": 8.21, "CCSD(T)": 8.5}], "agreement": {"margin": 0.05, "all methods": {"on_each_member's_sign": {"agree": 5, "disagree": 0}, "on_each_pair's_order": {"agree": 9, "disagree": 0, "too_close_to_tell": 1}}, "PBE0-D3(BJ) against ωB97M-V": {"on_each_member's_sign": {"agree": 5, "disagree": 0}, "on_each_pair's_order": {"agree": 10, "disagree": 0}, "mean_difference": -0.108, "mean_absolute_difference_as_percent_of_the_mean_size": 1.7, "mean_absolute_difference_in_changes_between_members_as_percent_of_their_mean_size": 20.2}, "r²SCAN-D4 against ωB97M-V": {"on_each_member's_sign": {"agree": 5, "disagree": 0}, "on_each_pair's_order": {"agree": 9, "disagree": 0, "too_close_to_tell": 1}, "mean_difference": -0.26, "mean_absolute_difference_as_percent_of_the_mean_size": 3.6, "mean_absolute_difference_in_changes_between_members_as_percent_of_their_mean_size": 37.4}, "B2GP-PLYP-D3(BJ) against ωB97M-V": {"on_each_member's_sign": {"agree": 5, "disagree": 0}, "on_each_pair's_order": {"agree": 9, "disagree": 0, "too_close_to_tell": 1}, "mean_difference": -0.296, "mean_absolute_difference_as_percent_of_the_mean_size": 3.7, "mean_absolute_difference_in_changes_between_members_as_percent_of_their_mean_size": 30.5}, "CCSD(T) against ωB97M-V": {"on_each_member's_sign": {"agree": 5, "disagree": 0}, "on_each_pair's_order": {"agree": 10, "disagree": 0}, "mean_difference": -0.148, "mean_absolute_difference_as_percent_of_the_mean_size": 1.9, "mean_absolute_difference_in_changes_between_members_as_percent_of_their_mean_size": 17.4}}}, {"quantity": "the adiabatic electron affinity, in eV", "methods_and_checks": ["Single points in PySCF, in a triple-zeta basis with diffuse functions (quadruple zeta for CCSD(T)), on ωB97X-D3(BJ) structures, with a shared spin–orbit shift and, unless the value is vertical, zero-point energy. A member may never have been made. Each ion has the lowest form that any start reached. Other isomers weren't searched for, and may lie lower. The check that follows covers only the members that are marked as within it. On 36 measured adiabatic electron affinities of transition metals' compounds (mostly oxides and carbonyls, with only two halides), ωB97M-V is off by a mean of 0.20 eV (9.8%), which passes the limit of 12% that was set beforehand, as do its trends."], "members": [{"member": "Mo(OMe)", "ωB97M-V": 0.74, "PBE0-D3(BJ)": 0.5, "r²SCAN-D4": 0.48, "B2GP-PLYP-D3(BJ)": 0.62, "CCSD(T)": 0.8}, {"member": "MoCl(OMe)", "ωB97M-V": 1.41, "PBE0-D3(BJ)": 1.45, "r²SCAN-D4": 1.41, "B2GP-PLYP-D3(BJ)": 1.39, "CCSD(T)": 1.49}, {"member": "MoCl2(OMe)", "ωB97M-V": 1.72, "PBE0-D3(BJ)": 1.63, "r²SCAN-D4": 1.57, "B2GP-PLYP-D3(BJ)": 1.6, "CCSD(T)": 1.69}, {"member": "MoCl3(OMe)", "ωB97M-V": 2.48, "PBE0-D3(BJ)": 2.28, "r²SCAN-D4": 2.16, "B2GP-PLYP-D3(BJ)": 2.24, "CCSD(T)": 2.4}, {"member": "MoCl4(OMe)", "ωB97M-V": 3.81, "PBE0-D3(BJ)": 3.55, "r²SCAN-D4": 3.37, "B2GP-PLYP-D3(BJ)": 3.44, "CCSD(T)": 3.66}], "agreement": {"margin": 0.05, "all methods": {"on_each_member's_sign": {"agree": 5, "disagree": 0}, "on_each_pair's_order": {"agree": 10, "disagree": 0}}, "PBE0-D3(BJ) against ωB97M-V": {"on_each_member's_sign": {"agree": 5, "disagree": 0}, "on_each_pair's_order": {"agree": 10, "disagree": 0}, "mean_difference": -0.15, "mean_absolute_difference_as_percent_of_the_mean_size": 8.2, "mean_absolute_difference_in_changes_between_members_as_percent_of_their_mean_size": 10.4}, "r²SCAN-D4 against ωB97M-V": {"on_each_member's_sign": {"agree": 5, "disagree": 0}, "on_each_pair's_order": {"agree": 10, "disagree": 0}, "mean_difference": -0.234, "mean_absolute_difference_as_percent_of_the_mean_size": 11.5, "mean_absolute_difference_in_changes_between_members_as_percent_of_their_mean_size": 14.6}, "B2GP-PLYP-D3(BJ) against ωB97M-V": {"on_each_member's_sign": {"agree": 5, "disagree": 0}, "on_each_pair's_order": {"agree": 10, "disagree": 0}, "mean_difference": -0.174, "mean_absolute_difference_as_percent_of_the_mean_size": 8.6, "mean_absolute_difference_in_changes_between_members_as_percent_of_their_mean_size": 11.4}, "CCSD(T) against ωB97M-V": {"on_each_member's_sign": {"agree": 5, "disagree": 0}, "on_each_pair's_order": {"agree": 10, "disagree": 0}, "mean_difference": -0.024, "mean_absolute_difference_as_percent_of_the_mean_size": 3.9, "mean_absolute_difference_in_changes_between_members_as_percent_of_their_mean_size": 8.3}}}, {"quantity": "the peak of the total cross section for ionisation by electrons, in Å²", "methods_and_checks": ["The binary-encounter-Bethe (BEB) model, on PySCF's Hartree–Fock orbitals with its threshold moved to DFT's ionisation energy, or on G₀W₀'s levels from ωB97X-D3(BJ). Both have core potentials beyond Ne. On 1 measured peak cross section of a transition metal's compound, BEB on Hartree–Fock's levels is off by 0.30 Å² (2.0%), but that is too few to judge."], "members": [{"member": "Mo(OMe)", "BEB on Hartree–Fock's levels": 10.1, "BEB on G₀W₀'s levels": 12.0}, {"member": "MoCl(OMe)", "BEB on Hartree–Fock's levels": 12.3, "BEB on G₀W₀'s levels": 14.3}, {"member": "MoCl2(OMe)", "BEB on Hartree–Fock's levels": 14.3, "BEB on G₀W₀'s levels": 16.9}, {"member": "MoCl3(OMe)", "BEB on Hartree–Fock's levels": 16.8, "BEB on G₀W₀'s levels": 19.9}, {"member": "MoCl4(OMe)", "BEB on Hartree–Fock's levels": 19.7, "BEB on G₀W₀'s levels": 23.5}], "agreement": {"BEB on G₀W₀'s levels against BEB on Hartree–Fock's levels": {"on_each_member's_sign": {"agree": 5, "disagree": 0}, "on_each_pair's_order": {"agree": 10, "disagree": 0}, "mean_difference": 2.68, "mean_absolute_difference_as_percent_of_the_mean_size": 18.3, "mean_absolute_difference_in_changes_between_members_as_percent_of_their_mean_size": 20.7}}}, {"quantity": "the mean static electronic polarisability, in Å³", "methods_and_checks": ["ωB97M-V without its VV10 term, in PySCF, with all electrons in x2c-TZVPPall and diffuse functions. The polarisability is the electronic part alone, from the dipole in small static fields. The check that follows covers only the members that are marked as within it. On 16 measured polarisabilities (of hydrides, halides, three metallocenes and OsO4), ωB97M-V is off by a mean of 0.31 Å³ (3.6%), which passes the limit of 6% that was set beforehand, as do its trends."], "members": [{"member": "Mo(OMe)", "ωB97M-V": 12.4}, {"member": "MoCl(OMe)", "ωB97M-V": 11.8}, {"member": "MoCl2(OMe)", "ωB97M-V": 12.9}, {"member": "MoCl3(OMe)", "ωB97M-V": 15.5}, {"member": "MoCl4(OMe)", "ωB97M-V": 18.7}]}]}